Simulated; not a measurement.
{"formula": "V2CoRh3", "space_group": "Cmmm", "property": "plasma frequency and Fermi velocity", "method": {"name": "r²SCAN", "program": "The DFT code and BoltzTraP2 26.3.1", "known_error": "In our tests on 28 metals, its plasma frequencies missed the measured ones by 13% in the median and were mostly too high, most of all in the magnets Fe and FeSn, at 1.7 and 2.6 times the measured."}, "notes": ["BoltzTraP2 interpolated the bands from 399 irreducible k-points. The sums over the Fermi surface are at 300 K, without spin–orbit coupling. The plasma frequency is Drude's, unscreened. All electrons are taken to have one mean free path λ, which isn't calculated. Correlations that make electrons heavier are left out.", "These are the figures of the magnetic order that is given, and can change much with that order.", "The remaining notes are on the crystal's structure and ground state.", "r²SCAN puts the magnetic metals Cr, Fe and Co too low in energy beside many of their compounds, so one that has been made can seem unstable, most of all where that element is among its competing phases.", "r²SCAN can give a metal moments that are too large, or that the real one lacks, and can choose the wrong order."], "values": {"plasma_frequency_eV": 4.42, "rms_fermi_velocity_1e5_m_per_s": 3.84, "resistivity_times_mean_free_path_1e-16_ohm_m2": 10.7, "lowest_plasma_frequency_eV": 3.94, "highest_plasma_frequency_eV": 4.74, "resistivity_times_mean_free_path_along_best_axis_1e-16_ohm_m2": 9.36, "resistivity_times_mean_free_path_along_worst_axis_1e-16_ohm_m2": 13.5, "spin_polarisation_of_current_percent": 6}, "structure": {"cell": {"a": 3.788, "b": 11.535, "c": 3.595}, "sites": [["V", "4i", 0, 0.3406, 0], ["Co", "2a", 0, 0, 0], ["Rh", "2c", 0.5, 0, 0.5], ["Rh", "4j", 0, 0.1665, 0.5]], "relaxed_in": "r²SCAN", "starting_structure": "a calculated one from the Alexandria database"}, "ground_state": {"method": "r²SCAN", "program": "dft", "energy_above_hull_meV_per_atom": 17, "magnetic_order": "ferrimagnetic"}, "notes_on_the_results": {"notes": ["The plasma frequency is 4.74 eV along a, 4.55 along c and 3.94 along b, with a root mean square of 4.42.", "The resistivity times λ is 9.36 × 10⁻¹⁶ Ω m² along a, 9.99 along c and 13.5 along b, with a harmonic mean of 10.7.", "The mean plasma frequency is 3.23 eV for the majority spin and 3.02 eV for the minority spin, which add in squares. In these sums the two spins have 0.49 and 0.18 states per eV and atom, with root-mean-square velocities of 3.27 and 5.08 × 10⁵ m/s. With one relaxation time, the current's spin polarisation is 6%, in favour of the majority spin."]}, "run_times": {"this_property": ["r²SCAN single point with band energies, 3 runs (6 atoms, 1,080 k-points, spin-polarised): from 19 s (bands at 165 k-points) to 25 s (bands at 320 k-points) on 16 vCPUs (AMD EPYC), summing to 65 s.", "BoltzTraP2, band interpolation and Boltzmann transport, 2 runs (6 atoms, 19 bands): 12 s (165 irreducible k-points) and 13 s (399 irreducible k-points) on 4 vCPUs (AMD EPYC).", "Together these used 19 vCPU-minutes."]}}